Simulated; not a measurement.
{"series": "Permittivity and gap: perovskite SrZrO₃ with 1 Al for Zr and 1 M for Zr in 8 formula units, in the lowest arrangement found, stress-free", "what_changes": "M", "about": "These values are gathered from the members' own records, and the series may have further members that aren't given here. A pair of members is compared in the methods that have both. The methods disagree on it if two put it in opposite orders, each by more than any stated margin, and it's otherwise too close to tell if one is within that margin. Signs are counted likewise. A percentage is null where the mean size is within the margin. Agreement between methods doesn't show that they're right.", "quantities": [{"quantity": "1000 over the mean static permittivity", "methods_and_checks": ["DFT in VASP at 0 K, in small ordered cells, from structures that the learned potential PET-MAD proposed. Each functional has its own relaxations. A ferroelectric cell's permittivity is that of one frozen domain. So a dopant or strain that makes it more polar can lower it here, and yet raise it at room temperature, by bringing the Curie point nearer. No such permittivity has a check against measurements. Of the checks against measurements that bear on such cells, r²SCAN+rVV10 passed 2 and missed 1, as the members' records say. It missed the check of changes with doping and alloying. A doped cell is one arrangement in one shape of cell, either of which can decide the sign of a change."], "members": [{"member": "Nb", "note": "As the cell repeats, its added Nb and Al atoms form endless rows of sites under 4 Å apart.", "r²SCAN+rVV10": 21.1, "PBEsol": 18.1, "LDA": 20.1}, {"member": "Ta", "note": "As the cell repeats, its added Ta and Al atoms form endless rows of sites under 4 Å apart.", "r²SCAN+rVV10": 23.2, "PBEsol": 20.0, "LDA": 21.6}], "agreement": {"margin": 0.4, "all methods": {"on_each_member's_sign": {"agree": 2, "disagree": 0}, "on_each_pair's_order": {"agree": 1, "disagree": 0}}, "PBEsol against r²SCAN+rVV10": {"on_each_member's_sign": {"agree": 2, "disagree": 0}, "on_each_pair's_order": {"agree": 1, "disagree": 0}, "mean_difference": -3.1, "mean_absolute_difference_as_percent_of_the_mean_size": 14.0, "mean_absolute_difference_in_changes_between_members_as_percent_of_their_mean_size": 9.5}, "LDA against r²SCAN+rVV10": {"on_each_member's_sign": {"agree": 2, "disagree": 0}, "on_each_pair's_order": {"agree": 1, "disagree": 0}, "mean_difference": -1.3, "mean_absolute_difference_as_percent_of_the_mean_size": 5.9, "mean_absolute_difference_in_changes_between_members_as_percent_of_their_mean_size": 28.6}}}, {"quantity": "the permittivity between fields of ±1 MV/cm along the most polarisable axis", "methods_and_checks": ["DFT in VASP at 0 K, in small ordered cells, from structures that the learned potential PET-MAD proposed. Each functional has its own relaxations. For such cells it has no check against measurements. A doped cell is one arrangement in one shape of cell, either of which can decide the sign of a change."], "members": [{"member": "Nb", "note": "As the cell repeats, its added Nb and Al atoms form endless rows of sites under 4 Å apart.", "r²SCAN+rVV10": 47.3, "PBEsol": 57.0, "LDA": 52.6}, {"member": "Ta", "note": "As the cell repeats, its added Ta and Al atoms form endless rows of sites under 4 Å apart.", "r²SCAN+rVV10": 47.5, "PBEsol": 54.0, "LDA": 48.5}], "agreement": {"margin": 1.4, "all methods": {"on_each_member's_sign": {"agree": 2, "disagree": 0}, "on_each_pair's_order": {"agree": 0, "disagree": 0, "too_close_to_tell": 1}}, "PBEsol against r²SCAN+rVV10": {"on_each_member's_sign": {"agree": 2, "disagree": 0}, "on_each_pair's_order": {"agree": 0, "disagree": 0, "too_close_to_tell": 1}, "mean_difference": 8.1, "mean_absolute_difference_as_percent_of_the_mean_size": 17.1, "mean_absolute_difference_in_changes_between_members_as_percent_of_their_mean_size": null}, "LDA against r²SCAN+rVV10": {"on_each_member's_sign": {"agree": 2, "disagree": 0}, "on_each_pair's_order": {"agree": 0, "disagree": 0, "too_close_to_tell": 1}, "mean_difference": 3.15, "mean_absolute_difference_as_percent_of_the_mean_size": 6.6, "mean_absolute_difference_in_changes_between_members_as_percent_of_their_mean_size": null}}}, {"quantity": "the gap, in eV", "methods_and_checks": ["DFT in VASP at 0 K, in small ordered cells, from structures that the learned potential PET-MAD proposed. Each functional has its own relaxations, but for the hybrids and any G₀W₀, which are on the r²SCAN+rVV10 structures. Of the checks against measurements that bear on such cells, HSE06 passed 1 and missed none, as the members' records say. A doped cell is one arrangement in one shape of cell, either of which can decide the sign of a change."], "members": [{"member": "Nb", "note": "As the cell repeats, its added Nb and Al atoms form endless rows of sites under 4 Å apart.", "r²SCAN+rVV10": 3.29, "PBEsol": 2.89, "LDA": 2.94, "HSE06": 4.34, "dielectric-dependent hybrid": 4.76}, {"member": "Ta", "note": "As the cell repeats, its added Ta and Al atoms form endless rows of sites under 4 Å apart.", "r²SCAN+rVV10": 3.71, "PBEsol": 3.24, "LDA": 3.27, "HSE06": 4.76, "dielectric-dependent hybrid": 5.21}], "agreement": {"margin": 0.02, "all methods": {"on_each_member's_sign": {"agree": 2, "disagree": 0}, "on_each_pair's_order": {"agree": 1, "disagree": 0}}, "PBEsol against r²SCAN+rVV10": {"on_each_member's_sign": {"agree": 2, "disagree": 0}, "on_each_pair's_order": {"agree": 1, "disagree": 0}, "mean_difference": -0.435, "mean_absolute_difference_as_percent_of_the_mean_size": 12.4, "mean_absolute_difference_in_changes_between_members_as_percent_of_their_mean_size": 16.7}, "LDA against r²SCAN+rVV10": {"on_each_member's_sign": {"agree": 2, "disagree": 0}, "on_each_pair's_order": {"agree": 1, "disagree": 0}, "mean_difference": -0.395, "mean_absolute_difference_as_percent_of_the_mean_size": 11.3, "mean_absolute_difference_in_changes_between_members_as_percent_of_their_mean_size": 21.4}, "HSE06 against r²SCAN+rVV10": {"on_each_member's_sign": {"agree": 2, "disagree": 0}, "on_each_pair's_order": {"agree": 1, "disagree": 0}, "mean_difference": 1.05, "mean_absolute_difference_as_percent_of_the_mean_size": 30.0, "mean_absolute_difference_in_changes_between_members_as_percent_of_their_mean_size": 0.0}, "dielectric-dependent hybrid against r²SCAN+rVV10": {"on_each_member's_sign": {"agree": 2, "disagree": 0}, "on_each_pair's_order": {"agree": 1, "disagree": 0}, "mean_difference": 1.48, "mean_absolute_difference_as_percent_of_the_mean_size": 42.4, "mean_absolute_difference_in_changes_between_members_as_percent_of_their_mean_size": 7.1}}}]}